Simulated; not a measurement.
{"formula": "Ti2Cu3", "space_group": "P4/nmm", "property": "vacancy", "of": {"defect": "Ti vacancy", "site": ["Ti", "2c", 0.25, 0.25, 0.6459], "charge": 0}, "method": {"name": "r²SCAN supercell, relaxed in a fixed cell", "program": "dft", "known_error": "In 25 pure metals the vacancy's energy was 0.3 eV from the measured one on average and up to 1.1 eV off; no alloy or metallic compound was checked, and of magnetic compounds only two oxides, whose O vacancies were 0.3 and 0.9 eV too high."}, "notes": ["It is in an antiferromagnetic supercell of 160 atoms that repeats every 8.8 Å.", "In the compound the chemical potential of Ti is at most its element's, and wherever it is lower, the vacancy costs less by as much.", "An element's sites are numbered in the order in which the structure lists them.", "The remaining notes are on the crystal's structure and ground state.", "r²SCAN can give a metal moments that are too large, or that the real one lacks, and can choose the wrong order."], "caution": "The crystal's structure or ground state is in some doubt; see the notes after the results.", "values": {"formation_energy_with_its_atom_put_in_its_element_eV": 2.36, "the_same_with_no_atom_moved_eV": 2.52, "element_as": "ω-Ti (space group P6/mmm, lower in r²SCAN than its usual form)", "change_of_net_moment_muB": 1.4}, "structure": {"origin_choice": 2, "cell": {"a": 3.119, "c": 13.921}, "sites": [["Ti", "2c", 0.25, 0.25, 0.0609], ["Ti", "2c", 0.25, 0.25, 0.6459], ["Cu", "2c", 0.25, 0.25, 0.2549], ["Cu", "2c", 0.25, 0.25, 0.4556], ["Cu", "2c", 0.25, 0.25, 0.8357]], "relaxed_in": "r²SCAN", "starting_structure": "a measured one from the Crystallography Open Database"}, "ground_state": {"method": "r²SCAN", "program": "dft", "energy_above_hull_meV_per_atom": 2, "magnetic_order": "antiferromagnetic"}, "notes_on_the_results": {"notes": ["Of the sites that DFT relaxed, the cheapest is Ti2.", "Relaxing moves the nearest atoms: 10 Cu by 0.08 Å inwards on average; 4 Ti by 0.02 Å inwards on average.", "A learned potential (PET-OMat) gave DFT its first guess, and found no other low minimum by pushing the atoms around this vacancy. A further site was relaxed only with that potential, which puts Ti1 higher, though it can misrank them.", "The remaining notes are on the crystal's structure and ground state.", "Learned potentials relaxed some other structures of this formula and put them higher, and DFT didn't calculate them, so one may still be lower."]}, "run_times": {"this_property": ["Choice of a supercell: 2 s on 16 vCPUs (AMD EPYC).", "The learned potential PET-OMat, relaxations of a supercell with a vacancy (159 atoms, 2 defect positions): 80 s on 16 vCPUs (AMD EPYC).", "r²SCAN relaxation in a fixed cell, 2 runs (9 k-points, spin-polarised, 4 steps): 3.2 min (160 atoms) and 3.3 min (159 atoms) on 16 vCPUs (AMD EPYC).", "r²SCAN single point, 2 runs (spin-polarised): 27 s (20 atoms, 800 k-points) and 3.2 min (159 atoms, 9 k-points) on 16 vCPUs (AMD EPYC).", "r²SCAN single point (20 atoms, 72 k-points, spin-polarised): 21 s on 4 vCPUs (AMD EPYC).", "r²SCAN single point (159 atoms, 100 k-points, spin-polarised): 24 min on 32 vCPUs (Intel Xeon).", "Together these used 16 vCPU-hours.", "Its runs, timed or not, include those on the perfect crystal, but not any shared ones behind its element's energy."]}}